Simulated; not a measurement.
{"formula": "SrLaCu2Si2", "space_group": "P-3m1", "property": "optical response and colour of a metal", "method": {"name": "r²SCAN", "program": "dft", "known_error": "In our tests on 21 metals, its reflectance near 633 nm missed the measured one by 4 percentage points in the median, but by 19 to 28 in copper, TiN and AuAl₂, and in an earlier test by 38 in VN."}, "notes": ["The spectrum is that of independent particles, without local fields or spin–orbit coupling. The free electrons' damping isn't calculated, but taken as 0.1 eV. The transitions between bands are smeared by 0.1 eV, and their lifetimes, which would smooth peaks and dips, are left out.", "A reflectance is a flat surface's at normal incidence, and the colour is that of its mirror reflection in daylight. They and ε are means over polarisations. The film is free-standing and has that mean ε, and the sunlight is AM1.5G. The sphere is far smaller than the wavelength, and a value for a range is a mean over photon energy. The dip is the lowest clear local minimum from 390 to 750 nm, and its place is only rough.", "r²SCAN puts the filled d bands of Cu too high, so any transitions from them begin too low, in a true metal by some tenths of an eV. r²SCAN misplaces the f levels of La, so the transitions from or to them are unreliable.", "The lowest plasmon is taken as the first energy at which ε₁ rises through zero with an ε₂ under 2, or under 5 if that zero is sharp. The strongest peak of energy loss can lie far higher. Over 8 eV ε₁ often grazes zero, so the plasmon can be many eV wide, and another zero could have counted. Its energy hasn't been tested against measurement."], "values": {"unscreened_plasma_energy_of_free_electrons_eV": 3.43, "least_unscreened_plasma_energy_over_polarisations_eV": 0.48, "polarisation_of_plasmon_and_onset": "across c", "lowest_plasmon_eV": 12.92, "interband_onset_eV": null, "reflectance_percent": {"450 nm": 31, "550 nm": 49, "633 nm": 53, "650 nm": 53}, "permittivity_at_633_nm": {"ε1": -2.0, "ε2": 13}, "dip_in_reflectance": {"wavelength_nm": 480, "reflectance_percent": 28}, "interband_ε2": {"0.5 eV": 35, "0.75 eV": 39, "1 eV": 23, "1.25 eV": 22, "1.5 eV": 16, "2 eV": 13, "3 eV": 9.8, "5 eV": 7.7}, "plasmonic_quality_−ε1/ε2_at_633_nm": 0.15, "colour_CIELAB": {"L*": 74, "a*": 7, "b*": 20, "C*": 21}, "sunlight_absorbed_by_an_opaque_piece_percent": 47, "daylight_through_a_10_nm_film_percent": 47, "width_of_hyperbolic_range_eV": 0.05, "absorption_of_a_small_sphere_in_water_um2_per_um3": {"400 to 700 nm": 23, "700 to 1350 nm": 6.0}, "mean_interband_ε2_from_800_to_2500_nm": 27}, "structure": {"cell": {"a": 4.162, "c": 8.847}, "sites": [["Sr", "1a", 0, 0, 0], ["La", "1b", 0, 0, 0.5], ["Cu", "2d", "1/3", "2/3", 0.2575], ["Si", "2d", "1/3", "2/3", 0.7394]], "relaxed_in": "r²SCAN", "starting_structure": "a calculated one from the Alexandria database"}, "ground_state": {"method": "r²SCAN", "program": "dft", "energy_above_hull_meV_per_atom": 9, "magnetic_order": "none"}, "notes_on_the_results": {"notes": ["The free electrons' plasma energy is 3.43 eV (4.2 across c and 0.5 along c). The plasmon is given for light polarised across c, where the crystal conducts best. That polarisation's ε₁ first rises through zero at 2.45 eV, but with an ε₂ of 4.6 that is too damped to count as a plasmon. With such a loss a zero counts only if its width is under a fifth of its energy, and this one's width is 0.52 eV. The lowest zero that is sharp, or has little loss, is the plasmon at 12.92 eV.", "Up to 8 eV, the mean ε₂ of the transitions between bands has local peaks of 42 at 0.6 eV, 9.9 at 3.1 eV and 7.7 at 5.0 eV. For light polarised across c, the ε₂ of the transitions between bands is already over 1 at 0.3 eV, the lowest energy that is looked at, so no onset is given. A clear window, in which it stays under 1 just above the plasmon, is looked for only where the plasmon lies under 5 eV.", "At 633 nm, by axis, ε is −5.6 + 11i across c and 5.2 + 17i along c. Depending on the polarisation, it reflects 57% across c and 47% along c, a contrast of 10 points.", "Between 0.5 and 5 eV, a small sphere of it in water absorbs with its most prominent peak at 2.31 eV, where its cross-section for each volume is 40 μm² per μm³ and ε is −2.7 + 4.7i for the polarisation that absorbs most. By 5 eV that cross-section has risen further, to 54. The sphere's plasmon needs ε₁ near −3.5 and a small ε₂.", "From 0.3 eV, the lowest energy that is looked at, to 0.35 eV the crystal is hyperbolic: ε₁ is negative for one polarisation and positive for another, and in both larger in size than ε₂. The loss matters least at 0.30 eV, where ε is −112 + 82i across c and 25 + 11i along c. Its upper end is set by the negative ε₁, and just beyond it ε is −65 + 68i across c."]}, "run_times": {"this_property": ["r²SCAN single point with independent-particle optics (6 atoms, 540 k-points, 89 bands, k·p interpolation between the k-points): 46 s on 4 vCPUs (AMD EPYC)."]}}